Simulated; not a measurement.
{"formula": "Zr6FeSn2", "space_group": "P-62m", "property": "relaxed structure and formation energy", "method": {"name": "r²SCAN", "program": "dft", "known_error": "On magnetic metals in our tests, it missed measured formation enthalpies by 0.08 eV per atom and volumes by 2% on average. Its competing phases and elements may have used any of our builds. Put on one zero, their energies agreed within 0.13 meV per atom in nine of ten, but about one magnetic run in fifty ended in another state."}, "notes": ["A learned potential took the relaxation's first steps, and DFT finished it. No distortion of lower symmetry was looked for, except any that an order of spins or orbitals brings, so the crystal may be unstable against one.", "The values with spin–orbit coupling rest on a further run, with no atom moved and the spins started along c. All the others leave it out.", "The hull is built from a list of measured and predicted phases of these elements, in the same method. Most of those were relaxed by a learned potential and then loosely by DFT, which in a few left the potential's cell as it was.", "In our tests the cohesive energies of 22 transition metals missed by 0.4 eV per atom on average, and a compound carries its elements' errors in proportion.", "The states at the Fermi level are averaged over about 0.1 eV.", "A label such as Zr1 counts that element's sites, in the structure's order.", "Our list of phases has no other structure of this formula, so none was compared.", "The relaxed crystal is itself among the listed phases, one from the Materials Project.", "r²SCAN puts the magnetic metals Cr, Fe and Co too low in energy beside many of their compounds, so one that has been made can seem unstable, most of all where that element is among its competing phases. In our tests, the formation energies of CoSb, Co₂P, Zr₂Co, HfCo₂, FeGe, FeSi and Cr₃Si lay about 0.1 to 0.2 eV per atom above measured ones, but those of Pt's alloys with Cr or Fe (CrPt₃, FePt, FePt₃ and Fe₃Pt) lay about as far below. r²SCAN puts grey tin, the reference for Sn, about 0.1 eV per atom too far below white tin, the metal (against the real difference in Mehl et al., arXiv:2010.07168). So a metal's formation energy can be about 0.1 eV too high for each Sn atom, as our fit to measured intermetallics also finds, with a wide scatter. That changes its energy above the hull only where elemental Sn is a competing phase.", "r²SCAN can give a metal moments that are too large, or that the real one lacks, and can choose the wrong order."], "structure": {"cell": {"a": 7.979, "c": 3.523}, "sites": [["Zr", "3f", 0.3937, 0, 0], ["Zr", "3g", 0.757, 0, 0.5], ["Fe", "1a", 0, 0, 0], ["Sn", "2d", "1/3", "2/3", 0.5]], "relaxed_in": "r²SCAN", "before_relaxation": {"source": "a calculated one from the Materials Project", "space_group": "P-62m", "cell": {"a": 7.978, "c": 3.525}, "sites": [["Zr", "3f", 0.3935, 0, 0], ["Zr", "3g", 0.7565, 0, 0.5], ["Fe", "1a", 0, 0, 0], ["Sn", "2d", "1/3", "2/3", 0.5]]}}, "values": {"formation_energy_eV_per_atom": -0.383, "energy_above_hull_meV_per_atom": 25, "cohesive_energy_eV_per_atom": 5.42, "band_gap_eV": 0.0, "states_at_fermi_level_per_eV_per_atom": 0.96, "unenhanced_sommerfeld_coefficient_mJ_per_K2_per_mol_of_atoms": 2.25, "density_g_per_cm3": 7.19, "volume_Å3_per_atom": 21.58, "magnetic_order": "antiferromagnetic", "kind_of_order_is_decided_in_this_method": true, "net_moment_μB_per_formula_unit": 0.0, "formation_energy_with_spin_orbit_eV_per_atom": -0.385, "band_gap_with_spin_orbit_eV": 0.0, "states_at_fermi_level_with_spin_orbit_per_eV_per_atom": 0.96, "dimensions_of_bonding": 3, "is_polar": false, "nearest_neighbours_Å": {"Zr–Fe": 2.62, "Zr–Sn": 3.02}, "neighbours": {"Zr1": "4 Sn at 3.02 Å, 1 Fe at 3.14 Å and 8 Zr (4 at 3.26, 2 at 3.39 and 2 at 3.52 Å)", "Zr2": "2 Fe at 2.62 Å (85° apart), 2 Sn at 3.08 Å and 10 Zr at 3.26 to 3.52 Å", "Fe": "9 Zr (6 at 2.62 and 3 at 3.14 Å)", "Sn": "9 Zr (6 at 3.02 and 3 at 3.08 Å) and 2 Sn at 3.52 Å"}, "shortest_distances_of_other_pairs_Å": {"Fe–Fe": 3.52}, "lowest_mixture_of_other_formulas": [{"formula": "Zr5Sn3", "space_group": "P6_3/mcm", "share_of_atoms": 0.593, "formation_energy_eV_per_atom": -0.633, "structure_is_from": "the Materials Project"}, {"formula": "Zr", "share_of_atoms": 0.241}, {"formula": "ZrFe2", "space_group": "Fd-3m", "share_of_atoms": 0.167, "formation_energy_eV_per_atom": -0.199, "structure_is_from": "the Materials Project"}], "energy_above_that_mixture_meV_per_atom": 25}, "notes_on_the_results": {"notes": ["The formation energy is relative to ω-Zr (lower in r²SCAN than its usual form), ferromagnetic bcc Fe and grey Sn."]}, "run_times": {"relaxation_and_ground_state": ["r²SCAN single point, 12 runs: from 13 s (9 atoms, 63 k-points, spin-polarised) to 5.8 min (18 atoms, 336 k-points, spin-polarised) on 4 vCPUs, summing to 12 min.", "r²SCAN single point, 9 runs (spin-polarised): from 16 s (18 atoms, 5×5×5 k-mesh, light settings) to 1.8 min (36 atoms, 120 k-points, light settings) on 16 vCPUs (AMD EPYC), summing to 6.8 min.", "r²SCAN relaxation, 3 runs (9 atoms, spin-polarised): from 47 s (275 k-points, 6 steps) to 1.7 min (672 k-points, 5 steps) on 4 vCPUs (Intel Xeon 6975P-C), summing to 4.1 min.", "r²SCAN single point with band energies (18 atoms, 336 k-points, bands at 128 k-points, spin-polarised): 8 s on one H100 GPU.", "r²SCAN single point with density of states (18 atoms, 64 k-points, 512-point k-mesh for the density of states, spin-polarised): 5 s on one H100 GPU.", "r²SCAN+SOC single point with density of states (18 atoms, 64 k-points, 512-point k-mesh for the density of states): 2.5 min on 16 vCPUs (Intel Xeon).", "Together these used 3.6 vCPU-hours and 13 s of an H100."]}}